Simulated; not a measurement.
{"formula": "CoAlCr4S8", "space_group": "F-43m", "property": "lattice thermal conductivity", "of": {"temperature_K": 300}, "method": {"name": "the phonons' Boltzmann equation with three-phonon, four-phonon and isotope scattering but none by spins, and wave-like tunnelling between branches, on forces from r²SCAN", "program": "The DFT code, phono3py 4.13 and FourPhonon 1.3, with our own scripts for the force constants", "known_error": "Our test against measurement left out runs that failed such a check."}, "notes": ["The crystal is taken as perfectly ordered, and any mixing of its elements on one kind of site, as in a solid solution, would usually lower the conductivity, and greatly if their masses differ widely.", "An element's sites are numbered in the order in which the structure lists them.", "Wavevectors q are in the reciprocal axes of the conventional cell.", "The remaining notes are on the crystal's structure and ground state.", "r²SCAN's large moments can open a gap in a chalcogenide or pnictide of Fe, Co or Ni that is really a metal, as FeSe is, though a real gap may also be over twice as wide.", "r²SCAN can choose the wrong magnetic order, or give one to a crystal that really has none."], "caution": "Some of these results are doubtful; see the notes after them.", "structure": {"cell": {"a": 9.939}, "sites": [["Co", "4a", 0, 0, 0], ["Al", "4c", 0.25, 0.25, 0.25], ["Cr", "16e", 0.6282, 0.6282, 0.6282], ["S", "16e", 0.382, 0.382, 0.382], ["S", "16e", 0.8673, 0.8673, 0.8673]], "relaxed_in": "r²SCAN", "starting_structure": "a guess, made by putting other elements into another crystal's structure, and relaxing or resizing it with learned potentials"}, "values": {"conductivity_W_per_m_K": null}, "ground_state": {"method": "r²SCAN", "program": "dft", "energy_above_hull_meV_per_atom": 0, "magnetic_order": "antiferromagnetic"}, "notes_on_the_results": {"notes": ["The conductivity isn't settled, since the fitted force constants miss the cubic forces by 37.0%, where the limit is 25%. That is a failure of the fit, which in a magnet or a metal can come of the electrons changing their state as the atoms move.", "The solution itself came to 3.33 W/(m K), as a mean over directions. That and the figures below may be far off, and count as no values. The force constants were fitted to the forces in 28 randomly displaced supercells, with Born charges found by perturbation theory with PBEsol+U, on the crystal as relaxed in that, with a U of 3.32 eV on Co and 2.8 eV on Cr.", "The forces are those of the antiferromagnetic state that was calculated, at 0 K. Its spins then have less symmetry than the crystal, so the fit averages the force constants over their domains, and misses the harmonic forces by 7.3%. Heat that the spins carry is left out, and so is their scattering of phonons. That scattering would lower the lattice's part, above all where the spins are disordered. In our test at 300 K, MnF₂, MnO and MnTe, and NiO and Fe₂O₃ with a U, came out at 0.7 to 1.4 times their measured conductivities, but Cr₂O₃ at 3.4 times.", "The heat capacity is 2.06 MJ/(m³ K). In displacements as large as classical thermal motion's, the cubic forces are 18% of the harmonic ones. The strongest bonds set that figure, which says little of a loosely held atom. Over all the modes, most of which carry little heat, the phonons' widths are on average 1.3% of their frequencies. Four-phonon collisions make 4% of the scattering of those that carry the heat.", "Half of the heat is carried by phonons below 56 cm⁻¹, and nine tenths below 208, in a spectrum that reaches 439 and whose widest gap runs from 394 to 418. Half is carried by free paths of over 30 nm, in modes that hold 0.57% of the heat capacity. Half is carried by phonons that are faster than 3.2 km/s, and half by those that live longer than 6.2 ps. These medians follow whichever modes still carry the heat, so more scattering can raise them.", "By frequency, in steps of 25 cm⁻¹ from zero, the shares of the heat are 13, 33, 14, 13, 4, 4, 5, 3, 3 and 4%, with 4% above 250. By branch, counted from the lowest at each wavevector, the first 6 carry 20, 25, 30, 1, 2 and 1%, and the other 36 together 21%.", "These are the 8 modes with the largest shares of the heat on this mesh of 729 wavevectors, each with its number of equivalent wavevectors, its frequency, speed and lifetime, and their joint share: branch 3 at q = (1/9, 1/9, 1/9), ×8, 42 cm⁻¹, 6.4 km/s, 26 ps, 11.3%; branch 2 at q = (1/9, 1/9, 1/9), ×8, 21 cm⁻¹, 3.2 km/s, 59 ps, 6.5%; branch 1 at q = (1/9, 1/9, 1/9), ×8, 21 cm⁻¹, 3.2 km/s, 59 ps, 6.5%; branch 3 at q = (2/9, 0, 0), ×6, 47 cm⁻¹, 6.1 km/s, 19 ps, 5.4%; branch 3 at q = (1/3, 1/9, 1/9), ×24, 76 cm⁻¹, 5.5 km/s, 6.1 ps, 4.2%; branch 1 at q = (2/9, 0, 0), ×6, 25 cm⁻¹, 3.3 km/s, 32 ps, 2.7%; branch 2 at q = (2/9, 0, 0), ×6, 25 cm⁻¹, 3.3 km/s, 32 ps, 2.7%; branch 2 at q = (2/9, 2/9, 0), ×12, 37 cm⁻¹, 3.6 km/s, 17 ps, 2.7%. The modes nearest Γ also stand for the longer waves that the mesh misses, so their shares, and those of the lowest frequencies, depend on the mesh.", "It would be 4% higher without four-phonon scattering, 1% higher with one isotope of each element, and 1% lower by relaxation times, which treat every collision as resisting the flow. Tunnelling between modes gives 6% of it, or 0.21 W/(m K), which is left out of the shares of the heat above. Our own correction for the longest sound waves, which phono3py's mesh samples poorly, gives 15% of the conductivity. In grains of 100 nm, whose walls scatter every phonon, it is 2.30 W/(m K), or 69% as much. That includes 0.22 W/(m K) of tunnelling, which was calculated again with the walls' scattering added to the modes' widths. Of the heat in those grains, tunnelling aside, half is carried below 76 cm⁻¹ and nine tenths below 235, and the lowest three branches carry 64%. Tunnelling isn't calculated again for the mean values without four-phonon scattering and with one isotope of each element, but is held at 0.21 W/(m K).", "By the fitted force constants, the lowest optical mode at Γ is 123 cm⁻¹, with 52% of its kinetic energy on Co, 27% on S (19% on S2) and 20% on Cr; and the lowest mode of the waves that double the cell, at L, is 72 cm⁻¹, moving the atoms mostly across the wavevector, with 43% of its kinetic energy on S (27% on S2 and 17% on S1), 42% on Cr and 14% on Co. A mode can be low because its atoms are heavy, so these shares needn't show which atom is held most loosely.", "A separate calculation of its harmonic spectrum, by frozen waves, found no imaginary mode at its own wavevectors.", "The remaining notes are on the crystal's structure and ground state.", "In its magnetic order, a distortion strains the crystal by up to 0.5% and shifts atoms by up to 0.06 Å, which is averaged out in the structure that is given."]}, "run_times": {"this_property": ["Drawing of randomly displaced supercells: 2 s on 4 vCPUs (AMD EPYC).", "r²SCAN single point, 32 runs (spin-polarised): from 63 s (84 atoms, 6 k-points) to 7.2 min (112 atoms, 2×2×2 k-mesh) on 16 vCPUs (AMD EPYC), summing to 2.0 h.", "PBEsol+U single point, 2 runs (28 atoms, 25 k-points, spin-polarised): 22 to 23 s each on 4 vCPUs (AMD EPYC).", "PBEsol+U single point, 2 runs (28 atoms, spin-polarised): 19 s (108 k-points) and 23 s (128 k-points) on 16 vCPUs (AMD EPYC).", "PBEsol+U search for the lowest filling of the orbitals (28 atoms, 4 k-points, spin-polarised, light settings): 38 s on 4 vCPUs (AMD EPYC).", "PBEsol+U relaxation (28 atoms, 32 k-points, spin-polarised, 6 steps): 22 s on 16 vCPUs (AMD EPYC).", "PBEsol+U single point with band energies, 2 runs (28 atoms, 108 k-points, spin-polarised): 22 s (bands at 8 k-points) and 40 s (bands at 36 k-points) on 16 vCPUs (AMD EPYC).", "PBEsol+U DFPT permittivity and Born charges with their ground state (28 atoms, 49 k-points, 128-point k-mesh for the field's response in a reduced basis, spin-polarised): 9.2 min on 32 vCPUs (AMD EPYC).", "phono3py and FourPhonon, phonon Boltzmann transport with three-phonon scattering and randomly sampled four-phonon processes, after a fit of force constants to given forces (14 atoms, 729 three-phonon q-points): 1.7 min on 16 vCPUs (AMD EPYC).", "Together these used 38 vCPU-hours."]}}